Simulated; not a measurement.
{"formula": "MoSe2", "space_group": "P6_3/mmc", "property": "Seebeck coefficient against doping and temperature", "of": {"carriers": "electrons"}, "method": {"name": "Boltzmann equation at a constant relaxation time, on r²SCAN's bands with spin–orbit coupling and without rVV10", "program": "The DFT code and BoltzTraP2 26.3.1", "known_error": "In our tests on 18 doped crystals with gaps under 1 eV in r²SCAN, it missed 76 measured coefficients by 24 μV/K in the median, and nine in ten by under 100. Our checks add no k-points between the lines that a note describes, so a value can occasionally be off by several times what they show, above all where many bands cross near an edge, as in a supercell."}, "notes": ["Each mass is that of one parabolic band with as many electrons and the same conductivity or Seebeck coefficient. Those are of the electrons alone, and count the undoped crystal's own among them.", "The values without an axis are for grains of all orientations side by side.", "While one sign of carrier conducts, the coefficient depends on how the relaxation time changes with energy, and not on its length. The second set of values has scattering in proportion to the density of states, which in doped crystals missed measurements by more, nearly always falling short, and sometimes had the wrong sign.", "Doping only moves the Fermi level in the static crystal's bands, which is crude at 10²¹ per cm³. Phonon drag and polarons are left out, and whether the crystal can be so doped or so heated isn't calculated."], "caution": "Some of these results are doubtful; see the notes after them.", "structure": {"cell": {"a": 3.305, "c": 13.092}, "sites": [["Mo", "2c", "1/3", "2/3", 0.25], ["Se", "4f", "1/3", "2/3", 0.6234]], "relaxed_in": "r²SCAN+rVV10", "starting_structure": "a calculated one from the Materials Project"}, "values": {"net_doping_per_cm3": [1e+18, 1e+19, 1e+20, 1e+21], "seebeck_coefficient_microvolt_per_K": {"300 K": [-586, -389, -201, -78], "600 K": [-693, -496, -302, -137], "900 K": [-578, -555, -361, -179]}, "seebeck_coefficient_with_scattering_by_density_of_states_microvolt_per_K": {"300 K": [-534, -337, -151, null], "600 K": [-620, -422, -228, null], "900 K": [-212, -470, -282, -105]}, "seebeck_coefficient_by_axis_microvolt_per_K": {"a": {"300 K": [-587, -389, -202, -83], "600 K": [-697, -499, -305, -141], "900 K": [-563, -556, -363, -179]}, "c": {"300 K": [-586, -388, null, null], "600 K": [-687, -489, -295, null], "900 K": [-610, -551, -357, null]}}, "conductivity_over_relaxation_time_1e18_per_ohm_m_s": {"300 K": [0.045, 0.45, 4.4, 38], "600 K": [0.04, 0.4, 3.9, 35], "900 K": [0.044, 0.34, 3.4, 30]}, "conductivity_over_relaxation_time_by_axis_1e18_per_ohm_m_s": {"a": {"300 K": [0.043, 0.43, 4.2, 38], "600 K": [0.039, 0.39, 3.8, 35], "900 K": [0.044, 0.34, 3.3, 31]}, "c": {"300 K": [0.048, 0.48, null, 39], "600 K": [0.042, 0.42, 4.1, 35], "900 K": [0.044, 0.35, 3.4, null]}}, "undoped_seebeck_coefficient_microvolt_per_K": {"600 K": -200, "900 K": -113}, "undoped_seebeck_coefficient_with_scattering_by_density_of_states_microvolt_per_K": {"600 K": 424, "900 K": 334}, "undoped_seebeck_coefficient_by_axis_microvolt_per_K": {"a": {"600 K": -140, "900 K": -68}, "c": {"600 K": -330, "900 K": -214}}, "undoped_conductivity_over_relaxation_time_1e18_per_ohm_m_s": {"600 K": 0.0006, "900 K": 0.027}, "undoped_conductivity_over_relaxation_time_by_axis_1e18_per_ohm_m_s": {"a": {"600 K": 0.00061, "900 K": 0.029}, "c": {"600 K": 0.00056, "900 K": 0.025}}, "undoped_carriers_of_each_sign_per_cm3": {"600 K": 8500000000000000.0, "900 K": 4.3e+17}, "fermi_level_above_the_conduction_band_bottom_eV": {"300 K": [-0.11, -0.05, 0.02, 0.15], "600 K": [-0.28, -0.16, -0.04, 0.12], "900 K": [-0.47, -0.31, -0.12, 0.08]}, "conductivity_mass_in_electron_masses": {"300 K": [0.63, 0.63, 0.64, 0.74], "600 K": [0.71, 0.71, 0.72, 0.81], "900 K": [0.83, 0.83, 0.84, 0.92]}, "seebeck_mass_in_electron_masses": {"300 K": [2.1, 2.1, 2.1, 2.7], "600 K": [2.4, 2.4, 2.4, 2.7], "900 K": [2.5, 2.5, 2.6, 2.7]}, "highest_power_factor_over_relaxation_time_1e10_W_per_m_K2_s": {"300 K": 23, "600 K": 66, "900 K": 97}, "doping_at_that_power_factor_per_cm3": {"300 K": 1e+21, "600 K": 1e+21, "900 K": 1e+21}, "seebeck_coefficient_at_that_power_factor_microvolt_per_K": {"300 K": -78, "600 K": -137, "900 K": -179}, "with_a_coefficient_of_at_least_100_microvolt_per_K": {"highest_power_factor_over_relaxation_time_1e10_W_per_m_K2_s": {"300 K": 21}, "doping_at_that_power_factor_per_cm3": {"300 K": 5e+20}, "seebeck_coefficient_at_that_power_factor_microvolt_per_K": {"300 K": -102}}, "gap_of_these_bands_eV": 0.99}, "ground_state": {"method": "r²SCAN+rVV10", "program": "dft", "energy_above_hull_meV_per_atom": 0, "magnetic_order": "none"}, "notes_on_the_results": {"notes": ["The undoped crystal's own electrons and holes change the coefficient by 10 μV/K or more up to 10¹⁸ per cm³ at 900 K, and the second set's often at heavier doping and lower temperature too. Those values hang on the gap, and on giving electrons and holes the same relaxation time. r²SCAN usually makes a gap too narrow. HSE06 gives these bands a gap of 1.37 eV.", "The bands have a gap of 0.99 eV, against a gap of 1.00 eV without spin–orbit coupling.", "The sums count the calculated bands' states within 1.2 eV of the band edges, with BoltzTraP2's limit on the Fermi function's argument (fd._FD_XMAX) set to 60. For the second set, our script finds the mean squared velocity at each energy in bins of 0.005 meV, on up to eight randomly shifted k-meshes.", "BoltzTraP2 interpolated the bands from 301 k-points that symmetry leaves distinct, and misses further points near the edges by about 1 meV. The crystal's lattice planes lie up to 13.1 Å apart, so each k-point near a band edge was put on a line of 12 across the zone, at right angles to those planes. As a check, the sums were repeated with lines of half as many, and with a Fourier series that is smoother from one line to the next, each time with other random shifts. That changes the given tables of Seebeck coefficients and conductivities by 5% or less, with a coefficient's size taken as at least 86 μV/K and at most 500. Any that it changes by over 5%, or doesn't give, is null, as is an axis's coefficient wherever its conductivity is. So is any mass or power factor that rests on one, or itself changes by over 10%, or whose best doping isn't settled.", "The undoped values hang on the gap, and the coefficient above all on the assumption that electrons and holes have the same relaxation time. At 600 and 900 K the two sets disagree even in its sign, so the bands alone don't settle it. At 600 K they hold only for a perfect crystal, since a real one's defects can outnumber so few carriers. At 300 K so few carriers cross the gap that they aren't given.", "The highest power factor is sought among the dopings of 10¹⁷ to 10²¹ per cm³ that give the coefficient the carriers' own sign, and leave the Fermi level within 0.5 eV of the gap. At 300, 600 and 900 K it is still rising at one of those limits. At 300 K its coefficient is under 100 μV/K in size, so the carriers' own conduction of heat would leave a poor thermoelectric.", "The remaining notes are on the crystal's structure and ground state.", "At its size, the gap in r²SCAN+rVV10 is typically 20 to 40% too narrow, by our tests, and can be under half the real one."]}, "run_times": {"this_property": ["r²SCAN single point, 2 runs (6 atoms): 7 s (98 k-points) and 13 s (363 k-points) on 4 vCPUs (Intel Xeon).", "r²SCAN single point with band energies, 2 runs (6 atoms, 98 k-points): 4 s (bands at 70 k-points) and 11 s (bands at 18 k-points) on 4 vCPUs.", "r²SCAN+SOC single point with band energies, 3 runs (6 atoms, 98 k-points): from 32 s (bands at 10 k-points) to 4.0 min (bands at 195 k-points) on 4 vCPUs, summing to 5.8 min.", "r²SCAN+SOC single point with band energies (6 atoms, 98 k-points, bands at 106 k-points): 22 s on 16 vCPUs (AMD EPYC).", "BoltzTraP2, band interpolation and Boltzmann transport, 3 runs (6 atoms, 8 bands): from 13 s to 21 s (both of those: 301 irreducible k-points) on 4 vCPUs (AMD EPYC), summing to 51 s.", "Together these used 35 vCPU-minutes."]}}